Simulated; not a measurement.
{"formula": "Na2HfSeS2", "space_group": "C2/m", "property": "band gap", "method": {"name": "HSE06, without phonons or spin–orbit coupling, but for the values that name the coupling", "program": "dft", "known_error": "In our tests on 150 semiconductors to which it gave 1 to 4 eV, HSE06 missed the measured gap by 0.3 eV on average, and was up to about 1 eV too narrow in ionic ones."}, "notes": ["The change that spin–orbit coupling makes to the gap is from HSE06 made self-consistent with it.", "In our tests on 16 gaps under 4 eV, HSE06 with the coupling was 0.2 eV narrower than measured on average, and it can be 1 eV narrower in an ionic crystal.", "Coordinates of k are in the reciprocal axes of the conventional cell."], "values": {"band_gap_eV": 2.84, "gap_type": "indirect", "valence_top_at": "Γ", "conduction_bottom_at": "zone-boundary point k = (0, 1, 0)", "least_direct_gap_eV": 3.1, "least_direct_gap_at": "zone-boundary point k = (0.5, 0.5, −0.5)", "band_gap_with_spin_orbit_eV": 2.75, "least_direct_gap_with_spin_orbit_eV": 3.06}, "structure": {"cell": {"a": 6.683, "b": 11.746, "c": 7.074, "beta": 109.07}, "sites": [["Na", "2a", 0, 0, 0], ["Na", "2d", 0, 0.5, 0.5], ["Na", "4g", 0, 0.3364, 0], ["Hf", "4h", 0, 0.1745, 0.5], ["Se", "4i", 0.2189, 0, 0.7269], ["S", "8j", 0.243, 0.1821, 0.2833]], "relaxed_in": "r²SCAN", "starting_structure": "a calculated one from the Open Quantum Materials Database"}, "ground_state": {"method": "r²SCAN", "program": "dft", "energy_above_hull_meV_per_atom": 5, "band_gap_eV": 2.31, "band_gap_with_spin_orbit_eV": 2.23, "magnetic_order": "none"}, "run_times": {"this_property": ["HSE06 single point with band energies, 2 runs (12 atoms): 13 s (20 k-points, bands at 2 k-points) and 23 s (36 k-points, bands at 4 k-points) on 16 vCPUs (Intel Xeon).", "HSE06+SOC single point with band energies (12 atoms, 20 k-points, bands at 2 k-points): 2.1 min on 16 vCPUs (Intel Xeon).", "Together these used 43 vCPU-minutes."]}}